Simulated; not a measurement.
{"formula": "MnNiRh3", "space_group": "Pnma", "property": "electric field gradients and quadrupole couplings", "method": {"name": "r²SCAN", "program": "our DFT code", "known_error": "In our tests on 74 crystals, none a known magnet or with a U, 83 quadrupole couplings lay typically 10% from the measured ones, but small ones can be far off, and in four salts with nearly degenerate d orbitals Fe's Mössbauer splittings were mostly 1.6 to 3 times too large."}, "notes": ["The gradients are for atoms at rest. Vzz is the tensor's principal value of largest size. A coupling is the size of eQVzz/h, for the isotope's tabulated quadrupole moment Q (Stone, IAEA, INDC(NDS)-0833, 2021). A site's number counts its element's sites in the structure's order.", "The gradient at Ni is less sure than the known error says. In our repeats of gradients over 0.3 × 10²¹ V/m² that passed our other checks, our DFT code's and VASP's sizes differed by over a quarter at 17 of 48 sites of Ni and 12 of 44 of Ir, against 4% of all others.", "The gradients are those of the magnetic state, whose order, uneven filling of the orbitals or slight distortion can give a site a gradient or an asymmetry that the structure's symmetry forbids. Where it makes a site's atoms differ, the largest is given. An NQR line leaves out the hyperfine field of that order, which would split it.", "The remaining notes are on the crystal's structure and ground state.", "r²SCAN can give a metal moments that are too large, or that the real one lacks, and can choose the wrong order."], "caution": "Some of these results are doubtful; see the notes after them.", "values": {"sites": {"Mn": {"Vzz_1e21_V_per_m2": -0.31, "asymmetry": 0.15, "Vzz_axis": "at 17° to its shortest bond (to Rh)", "isotope": "55Mn", "quadrupole_coupling_size_MHz": 2.46, "highest_NQR_line_MHz": 0.736}, "Ni": {"Vzz_1e21_V_per_m2": 0.96, "asymmetry": 0.54, "isotope": "61Ni", "quadrupole_coupling_size_MHz": 3.75, "highest_NQR_line_MHz": 1.96}, "Rh1": {"Vzz_1e21_V_per_m2": -1.63, "asymmetry": 0.71}, "Rh2": {"Vzz_1e21_V_per_m2": 0.61, "asymmetry": 0.39}, "Rh3": {"Vzz_1e21_V_per_m2": -1.64, "asymmetry": 0.5}}}, "structure": {"cell": {"a": 5.28, "b": 3.771, "c": 13.172}, "sites": [["Mn", "4c", 0.107, 0.25, 0.1496], ["Ni", "4c", 0.132, 0.25, 0.5489], ["Rh", "4c", 0.1035, 0.25, 0.3549], ["Rh", "4c", 0.1373, 0.25, 0.9523], ["Rh", "4c", 0.1496, 0.25, 0.7476]], "relaxed_in": "r²SCAN", "starting_structure": "a calculated one from the Alexandria database"}, "ground_state": {"method": "r²SCAN", "program": "our DFT code", "energy_above_hull_meV_per_atom": 43, "magnetic_order": "antiferromagnetic"}, "notes_on_the_results": {"notes": ["By Löwdin's projections, Mn's d orbitals hold 5.53 electrons, and dxy + dx²−y² − (dxz + dyz)/2 − dz² is −0.01, with z along the axis of Vzz. These counts move charge from anions to cations, so they compare only between sites with like neighbours, and to about 0.03 electron. A positive imbalance makes Vzz more positive, but uneven p orbitals, which aren't counted, often outweigh it.", "At Ni, Rh1, Rh2 and Rh3, a coarser mesh of k-points may change the gradient by up to a quarter, or by 0.04 × 10²¹ V/m² where it is small."]}, "run_times": {"this_property": ["Our DFT code, r²SCAN single point with electric field gradients, 2 runs (20 atoms, spin-polarised): 5.3 min (360 k-points) and 11 min (720 k-points) on 16 vCPUs (Intel Xeon).", "Our DFT code, r²SCAN single point (20 atoms, 360 k-points, spin-polarised): 5.8 min on 16 vCPUs (Intel Xeon).", "Together these used 6.0 vCPU-hours."]}}